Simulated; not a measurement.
{"formula": "BiB2O4F", "space_group": "P3_2", "property": "Raman spectrum", "method": {"name": "harmonic modes at Γ, from force constants, Born charges and Raman tensors by perturbation theory in r²SCAN, with Placzek's formula for a powder's areas at 532 nm and 300 K, off resonance", "program": "The DFT code, with our own scripts for the modes, their symmetries and their areas", "known_error": "In our tests on 40 insulators, half of 110 measured Raman lines were met within 1.4%, and nine in ten within 7%; the line of largest area was the one that is measured strongest in 8 of 10 crystals (whose spectra we took from memory), and no efficiency was set against a measured one."}, "notes": ["Strongest means of largest area. Widths aren't calculated, and a narrow line may stand taller.", "Only a few kinds of bond are examined in naming a mode's motion, so it may also stretch others.", "The vibrations are calculated without spin–orbit coupling, which can shift them with such heavy atoms.", "The remaining notes are on the crystal's structure and ground state.", "With spin–orbit coupling a gap in r²SCAN is usually too narrow, so it needn't be nearer the real one than the gap without."], "structure": {"cell": {"a": 6.722, "c": 6.47}, "sites": [["Bi", "3a", 0.0393, 0.4331, 0], ["B", "3a", 0.017, 0.3965, 0.4506], ["B", "3a", 0.0237, 0.9035, 0.0018], ["O", "3a", 0.0375, 0.0946, 0.886], ["O", "3a", 0.149, 0.5914, 0.3149], ["O", "3a", 0.1529, 0.3528, 0.6007], ["O", "3a", 0.3108, 0.1089, 0.6404], ["F", "3a", 0.5763, 0.1445, 0.9025]], "relaxed_in": "r²SCAN", "starting_structure": "a measured one from the Crystallography Open Database"}, "values": {"lines_allowed_by_symmetry": 46, "strongest_line_cm-1": 170, "strongest_line_percent_of_area": 22, "strongest_line_efficiency_1e-9_per_cm_per_sr": 120, "total_efficiency_1e-9_per_cm_per_sr": 550, "lines": [{"frequency_cm-1": 81, "symmetry": "A", "area_percent_of_strongest": 48, "kinetic_energy_and_motion": "Bi 95%"}, {"frequency_cm-1": 86, "symmetry": "E", "area_percent_of_strongest": 6, "kinetic_energy_and_motion": "Bi 91%"}, {"frequency_cm-1": 101, "symmetry": "E", "area_percent_of_strongest": 12, "kinetic_energy_and_motion": "Bi 59%, F 22%, O 16%"}, {"frequency_cm-1": 104, "symmetry": "A", "area_percent_of_strongest": 15, "kinetic_energy_and_motion": "Bi 58%, O 28%"}, {"frequency_cm-1": 123, "symmetry": "A", "area_percent_of_strongest": 9, "kinetic_energy_and_motion": "F 57%, O 22%, Bi 16%"}, {"frequency_cm-1": 127, "symmetry": "E", "area_percent_of_strongest": 11, "kinetic_energy_and_motion": "Bi 40%, F 33%, O 23%"}, {"frequency_cm-1": 142, "symmetry": "A", "area_percent_of_strongest": "<1", "kinetic_energy_and_motion": "F 43%, O 30%, Bi 25%"}, {"frequency_cm-1": 159, "symmetry": "E", "area_percent_of_strongest": 26, "kinetic_energy_and_motion": "O 48%, Bi 30%"}, {"frequency_cm-1": 169, "symmetry": "E", "area_percent_of_strongest": 28, "kinetic_energy_and_motion": "F 48%, O 43%"}, {"frequency_cm-1": 170, "symmetry": "A", "area_percent_of_strongest": 100, "kinetic_energy_and_motion": "O 63%, F 18%"}, {"frequency_cm-1": 177, "symmetry": "A", "area_percent_of_strongest": 18, "kinetic_energy_and_motion": "O 44%, Bi 26%, F 21%"}, {"frequency_cm-1": 243, "symmetry": "E", "area_percent_of_strongest": 8, "kinetic_energy_and_motion": "O 61%, F 26%"}, {"frequency_cm-1": 265, "symmetry": "E", "area_percent_of_strongest": 6, "kinetic_energy_and_motion": "O 57%, F 33%"}, {"frequency_cm-1": 291, "symmetry": "A", "area_percent_of_strongest": 4, "kinetic_energy_and_motion": "O 73%, F 20%"}, {"frequency_cm-1": 316, "symmetry": "A", "area_percent_of_strongest": 7, "kinetic_energy_and_motion": "O 83%"}, {"frequency_cm-1": 323, "symmetry": "E", "area_percent_of_strongest": 2, "kinetic_energy_and_motion": "O 77%, F 18%"}, {"frequency_cm-1": 377, "symmetry": "A", "area_percent_of_strongest": 7, "kinetic_energy_and_motion": "O 83%"}, {"frequency_cm-1": 412, "symmetry": "A", "area_percent_of_strongest": 3, "kinetic_energy_and_motion": "O 69%, F 22%"}, {"frequency_cm-1": 440, "symmetry": "E", "area_percent_of_strongest": "<1", "kinetic_energy_and_motion": "O 86%"}, {"frequency_cm-1": 448, "symmetry": "A", "area_percent_of_strongest": 4, "kinetic_energy_and_motion": "O 82%"}, {"frequency_cm-1": 477, "symmetry": "E", "area_percent_of_strongest": 2, "kinetic_energy_and_motion": "O 77%, F 16%"}, {"frequency_cm-1": 507, "symmetry": "E", "area_percent_of_strongest": "<1", "kinetic_energy_and_motion": "O 76%, F 16%"}, {"frequency_cm-1": 538, "symmetry": "A", "area_percent_of_strongest": 2, "kinetic_energy_and_motion": "O 60%, F 35%"}, {"frequency_cm-1": 548, "symmetry": "E", "area_percent_of_strongest": 2, "kinetic_energy_and_motion": "O 67%, F 20%"}, {"frequency_cm-1": 577, "symmetry": "E", "area_percent_of_strongest": 1, "kinetic_energy_and_motion": "O 78%"}, {"frequency_cm-1": 589, "symmetry": "A", "area_percent_of_strongest": 8, "kinetic_energy_and_motion": "O 70%, B 17%"}, {"frequency_cm-1": 607, "symmetry": "A", "area_percent_of_strongest": 2, "kinetic_energy_and_motion": "O 66%, B 31%"}, {"frequency_cm-1": 650, "symmetry": "E", "area_percent_of_strongest": 2, "kinetic_energy_and_motion": "O 58%, B 32%"}, {"frequency_cm-1": 666, "symmetry": "A", "area_percent_of_strongest": "<1", "kinetic_energy_and_motion": "O 81%, B 15%"}, {"frequency_cm-1": 714, "symmetry": "E", "area_percent_of_strongest": 5, "kinetic_energy_and_motion": "O 71%, B 24%"}, {"frequency_cm-1": 753, "symmetry": "A", "area_percent_of_strongest": 4, "kinetic_energy_and_motion": "O 80%, B 19%"}, {"frequency_cm-1": 763, "symmetry": "E", "area_percent_of_strongest": 2, "kinetic_energy_and_motion": "O 74%, B 21%"}, {"frequency_cm-1": 851, "symmetry": "E", "area_percent_of_strongest": 4, "kinetic_energy_and_motion": "O 53%, B 41%"}, {"frequency_cm-1": 853, "symmetry": "A", "area_percent_of_strongest": 3, "kinetic_energy_and_motion": "O 45%, B 39%, F 16%"}, {"frequency_cm-1": 876, "symmetry": "A", "area_percent_of_strongest": 1, "kinetic_energy_and_motion": "B 50%, O 49%; stretches B–O"}, {"frequency_cm-1": 891, "symmetry": "E", "area_percent_of_strongest": 12, "kinetic_energy_and_motion": "B 58%, O 38%; stretches B–O"}, {"frequency_cm-1": 927, "symmetry": "E", "area_percent_of_strongest": 6, "kinetic_energy_and_motion": "B 55%, O 44%; stretches B–O"}, {"frequency_cm-1": 940, "symmetry": "A", "area_percent_of_strongest": "<1", "kinetic_energy_and_motion": "B 73%, O 23%; stretches B–O and B–F"}, {"frequency_cm-1": 968, "symmetry": "E", "area_percent_of_strongest": 9, "kinetic_energy_and_motion": "B 58%, O 41%; stretches B–O"}, {"frequency_cm-1": 974, "symmetry": "A", "area_percent_of_strongest": 6, "kinetic_energy_and_motion": "B 65%, O 34%; stretches B–O"}, {"frequency_cm-1": 979, "symmetry": "A", "area_percent_of_strongest": 6, "kinetic_energy_and_motion": "B 87%; stretches B–O"}, {"frequency_cm-1": 1003, "symmetry": "A", "area_percent_of_strongest": 3, "kinetic_energy_and_motion": "B 67%, O 33%; stretches B–O"}, {"frequency_cm-1": 1025, "symmetry": "E", "area_percent_of_strongest": 17, "kinetic_energy_and_motion": "B 69%, O 30%; stretches B–O"}, {"frequency_cm-1": 1050, "symmetry": "A", "area_percent_of_strongest": 6, "kinetic_energy_and_motion": "B 53%, O 47%; stretches B–O"}, {"frequency_cm-1": 1063, "symmetry": "E", "area_percent_of_strongest": 14, "kinetic_energy_and_motion": "B 79%, O 21%; stretches B–O"}, {"frequency_cm-1": 1144, "symmetry": "E", "area_percent_of_strongest": 11, "kinetic_energy_and_motion": "B 65%, O 35%; stretches B–O"}], "optical_modes_by_where_symmetry_allows_them": {"Raman and infrared": "23A + 23E"}, "mean_electronic_permittivity": 3.62}, "ground_state": {"method": "r²SCAN", "program": "dft", "energy_above_hull_meV_per_atom": 0, "magnetic_order": "none"}, "notes_on_the_results": {"notes": ["A spectrum might not resolve the strongest and the line at 168.6 cm⁻¹. As one line, they would have an efficiency of 157 × 10⁻⁹ per cm and steradian, but only vibrations that symmetry makes equal count as one line here.", "In the vibration at 170 cm⁻¹, with the largest move of an atom taken as 0.1 Å, the first-order changes of length include 0.00 to +0.07 Å for Bi–O (2.19 to 2.47 Å long, and changing most at 2.41).", "For the three strongest lines, the sites with at least 15% of the kinetic energy are: O4 (27%), F (18%) and O3 (16%) in the A line at 170 cm⁻¹; Bi (95%) in the A line at 81 cm⁻¹; F (48%) and O2 (21%) in the E line at 169 cm⁻¹. An element's sites are numbered in the structure's order.", "Polar modes are given at their transverse frequencies, with only the Raman area that is scattered within about 15 cm⁻¹ of those. Their longitudinal and oblique waves scatter at other frequencies, up to 1164 cm⁻¹, and are left out of the lines, the total and the shares.", "A separate calculation of its harmonic spectrum, by frozen waves, found no imaginary mode at its own wavevectors.", "The remaining notes are on the crystal's structure and ground state.", "Without spin–orbit coupling, a wide gap in r²SCAN of an oxide of Bi is typically within about 10% of the measured edge of absorption."]}, "run_times": {"this_property": ["r²SCAN DFPT Γ-point phonons, permittivity and Born charges with their ground state (24 atoms, 4×4×4 k-mesh, further k-points of its own for the field's response): 48 s on 16 vCPUs (AMD EPYC).", "r²SCAN DFPT Raman tensors and χ⁽²⁾ with their ground state (24 atoms, 3×3×3 k-mesh, further k-points of its own for the field's response): 83 s on 16 vCPUs (AMD EPYC).", "Together these used 35 vCPU-minutes."]}}